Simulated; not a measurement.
{"formula": "GaBr3", "space_group": "P2_1/c", "property": "relaxed structure and ground state", "method": {"name": "PBE+D3", "program": "dft", "in_general": "The crystal is relaxed with density functional theory in a plane-wave PAW code, using PBE+D3, with spin. That is PBE, a GGA functional, with the D3(BJ) correction for dispersion forces. DFT starts from a learned potential's guess (PET-MAD or PET-OMat) where that lies near the starting structure, and from the starting structure too where the guess goes far. A few collinear magnetic orders are tried wherever a moment survives, and the relaxation keeps the starting symmetry unless such an order lowers it. All this is at 0 K, for perfectly ordered crystals, without zero-point energy, spin–orbit coupling or a Hubbard U."}, "structure": {"cell": {"a": 8.907, "b": 5.591, "c": 10.992, "beta": 107.68}, "sites": [["Ga", "4e", 0.2009, 0.0018, 0.0495], ["Br", "4e", 0.0009, 0.7275, 0.3832], ["Br", "4e", 0.3291, 0.2455, 0.4507], ["Br", "4e", 0.3307, 0.7492, 0.7116]], "relaxed_in": "PBE+D3", "starting_structure": "a measured one from the Crystallography Open Database", "before_relaxation": {"space_group": "P2_1/c", "cell": {"a": 8.874, "b": 5.637, "c": 11.006, "beta": 107.81}, "sites": [["Ga", "4e", 0.2005, 0.0022, 0.0496], ["Br", "4e", 0.0014, 0.7233, 0.385], ["Br", "4e", 0.3276, 0.2485, 0.4531], ["Br", "4e", 0.3297, 0.7439, 0.7096]]}}, "values": {"volume_Å3_per_atom": 32.59, "density_g_per_cm3": 3.94, "formation_energy_eV_per_atom": -0.789, "band_gap_eV": 3.08, "least_direct_gap_eV": 3.09, "magnetic_order": "none"}, "measured": ["Measured at an unlisted temperature: a = 8.874 Å, b = 5.637 Å, c = 11.006 Å and β = 107.81° (Zeitschrift für Kristallographie 219, 88, 2004; COD 8103998). The relaxed volume is 0.5% smaller. In the measured cell, the relaxed fractional coordinates put every atom within 0.04 Å of its measured place."], "notes_on_the_results": {"notes": ["Relaxed GaBr₃: space group P2_1/c, 16 atoms in the primitive cell, 32.59 Å³ per atom, 3.94 g/cm³", "Neighbours: Ga has 4 Br (2 at 2.29 and 2 at 2.49 Å) [GaBr₄ tetrahedron, angles 93 to 123°]. Br1 has 2 Ga at 2.49 Å (87° apart). Br2 has 1 Ga at 2.29 Å. Br3 has 1 Ga at 2.29 Å. The shortest Ga–Ga distance is 3.41 Å.", "The strongest bonds, judged by their lengths, form separate Ga₂Br₆ groups, and the shortest contact between those is Br–Br at 3.82 Å.", "Formation energy: −0.789 eV per atom, from α-Ga (space group Cmce) and solid Br₂ (space group Cmce).", "Magnetism: no moments survive from a start with parallel spins.", "Band gap (PBE+D3): 3.08 eV, indirect, from a point near k = (0.28, 0.33, 0.37) to Γ. The least direct gap is 3.09 eV, at Γ. Here k is in the reciprocal axes of the conventional cell."]}, "run_times": {"this_calculation": ["PBE+D3 single point (16 atoms, 24 k-points, spin-polarised): 11 s on 4 vCPUs (AMD EPYC).", "PBE+D3 relaxation (16 atoms, 24 k-points, 7 steps): 15 s on 4 vCPUs (AMD EPYC).", "PBE+D3 relaxation (16 atoms, 80 k-points, 2 steps): 6 s on 16 vCPUs (AMD EPYC).", "PBE+D3 single point with band energies (16 atoms, 24 k-points, bands at 61 k-points): 6 s on 16 vCPUs (AMD EPYC).", "PBE+D3 single point with band energies, 2 runs (16 atoms, 24 k-points): 9 s (bands at 15 k-points) and 12 s (bands at 26 k-points) on 4 vCPUs (AMD EPYC).", "s-dftd3, D3 dispersion energies at several volumes (16 atoms): 1 s on 4 vCPUs (AMD EPYC).", "Together these used 6.4 vCPU-minutes."]}}